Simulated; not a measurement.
{"kind": "a ferroelectric domain wall's energy and its barrier to moving", "material": "MgSe", "phase": "wurtzite (P6₃mc), whose non-polar parent has flat hexagonal layers. That phase is assumed, and needn't be the stable one, nor switch in practice", "condition": "on its own relaxed lattice", "wall": "180° wall on (21-30), an IDB* with a kink every 2½ cells, whose step moves those kinks", "method": "Plane-wave PAW DFT at 0 K, with no applied field and no zero-point energy, in our DFT code, whose builds are named with the runs below. The main method is r²SCAN+rVV10, on whose forces the structures were relaxed. The periodic cell has 108 sites and two walls, and is 37 Å long. Its first two vectors are the single domain's, and its third was free. The two domains were joined at a plane and relaxed, from 3 starts. The learned potential PET-MAD then relaxed 15 shaken or shifted copies of one wall, and DFT tried 1 of the other forms that it found. The step is a climbing elastic band of 7 images, on which one wall moves by 1.38 Å to its next like place, everywhere at once. PET-MAD relaxed 4 starting paths, and DFT 1 of them, with steps that the potential proposed. All that was done again in r²SCAN and PBEsol, each from its own relaxed crystal. The values in LDA and HSE06 are single points on the main method's structures, stretched to each one's own lattice, which tend to agree better than separate relaxations would. Our DFT code's energies are on a 3×2×1 k-mesh through Γ, where the relaxations had it shifted, at a cutoff of 450 eV (300 in HSE06). Its search for lower electronic states was on for each of those points, which were closed shells, without spin. A real wall moves far more easily, by small nuclei and with the help of heat.", "numerical_checks": "In a few early wurtzites and PbTiO₃, VASP's wall energies and barriers on the same structures lay within 3% of these. In 19 walls a search three times as wide changed no energy by over 0.1%, and lowered no barrier by over 3.4 mJ/m² (7%). In short cells of 17 wurtzites and PbTiO₃ the RPA's wall energies lay 3 to 14% over r²SCAN's, and its barriers within 9%. In AgI, CuI and CuBr its energies were 25 to 290% higher, and its barriers up to 41%. In nine fluorites its energies lay within 3%, but for the Pbca wall's, which were about 10 mJ/m² (35 to 71%) lower, and its barriers were up to 54% higher. In longer cells GaN's values moved by under 1%, and the energy and barrier of PbTiO₃'s 90° wall by 1.5 and 11%.", "series": ["Domain walls in MgSe, on its own relaxed lattice, changing the wall", "The 180° wall on (21-30), an IDB* with a kink every 2½ cells, whose step moves those kinks, in bulk MgSe that is strained across its polar axis, changing the biaxial strain", "The 180° wall on (21-30), an IDB* with a kink every 2½ cells, whose step moves those kinks, in crystals of the wurtzite family on their own lattices, changing the crystal"], "lab_check": "No measured barrier or binding energy was found, nor any directly measured wall energy, so those are unchecked. The main method met five of six marks on walls' structure and gap, which were set beforehand. At GaN's (10-10) wall one domain's Ga layers lie 7.5 pm along c from the other's N layers, against a measured 8 ± 1 (7% less), and the wall expands by 4.7 pm, against 0 ± 4, which is the miss (1.7% of the planes' spacing; Labat et al., doi:10.1021/acsnano.5b03857). That plane is lower than (11-20), as is seen. The gap there is unchanged within 0.4%, where luminescence suggests a fall of 0.55% (arXiv:1607.04036). That met its mark only barely, so small changes of a gap shouldn't be trusted. In GaN with 31% Sc, the steps between facing columns are 2% larger for the metals, and 15% smaller for N, than those imaged in a film that its authors modelled at that share (arXiv:2312.08645).", "wall_energy_mJ_per_m2": {"r²SCAN+rVV10": 95.1, "r²SCAN": 86.0, "PBEsol": 83.7, "LDA": 93.6, "HSE06": 80.0}, "barrier_to_one_step_mJ_per_m2": {"r²SCAN+rVV10": 63.3, "r²SCAN": 63.0, "PBEsol": 57.1, "LDA": 61.0, "HSE06": 61.3}, "agreement": "The methods agree on the sign of the wall's energy, and span 16% of the largest value. The methods agree on the sign of the barrier, and span 10% of the largest value.", "frame": "The wall lies in the xy plane, with the domain A above it and B below, and a step moves it upwards, so that B grows. From the non-polar parent, A's cations are shifted against its anions towards +x, and B's towards −x, and at a 90° wall both towards +z as well. A row is a line of atoms along x.", "in_r²SCAN+rVV10": {"single_domain": {"lattice_Å": {"a": 4.209, "c": 6.791}, "change_of_polarisation_as_the_wall_passes_by_Berry_phases_µC_per_cm2": 101.0}, "expansion_across_the_wall_pm": 9, "offset_of_A's_cation_lattice_from_B's_along_x_and_y_pm": [114, -1], "rows_across_the_wall": {"columns": "element, height above the wall (Å), shift along x (Å) from the middle of its three anions in the basal plane and the two along c", "rows": ["Mg -8.7 -0.823", "Mg -7.8 -0.823", "Mg -7.3 -0.823", "Mg -6.4 -0.822", "Mg -6.0 -0.826", "Mg -5.1 -0.824", "Mg -4.6 -0.827", "Mg -3.7 -0.818", "Mg -3.2 -0.820", "Mg -2.3 -0.811", "Mg -1.8 -0.727", "Mg -0.9 -0.716", "Mg -0.5 -0.720", "Mg 0.5 0.720", "Mg 0.9 0.716", "Mg 1.8 0.727", "Mg 2.3 0.811", "Mg 3.2 0.820", "Mg 3.7 0.818", "Mg 4.6 0.827", "Mg 5.1 0.824", "Mg 6.0 0.826", "Mg 6.4 0.822", "Mg 7.3 0.823", "Mg 7.8 0.823", "Mg 8.7 0.823"]}, "bonds_and_charges": {"about": "An ion's neighbours are the counter-ions within 1.27 times the mean of its three shortest bonds.", "in_a_domain": {"Mg": {"ions_by_number_of_neighbours": {"4": 2}, "shortest_mean_longest_bond_Å": [2.565, 2.567, 2.572], "least_and_most_Bader_charge": [1.65, 1.65]}, "Se": {"least_and_most_Bader_charge": [-1.65, -1.65]}}, "within_2.9_Å_of_the_wall": {"Mg": {"ions_by_number_of_neighbours": {"4": 8}, "shortest_mean_longest_bond_Å": [2.543, 2.565, 2.594], "least_and_most_Bader_charge": [1.65, 1.65]}, "Se": {"least_and_most_Bader_charge": [-1.66, -1.65]}}, "the_same_at_the_top_of_the_step": {"Mg": {"ions_by_number_of_neighbours": {"3": 1, "4": 8}, "shortest_mean_longest_bond_Å": [2.518, 2.56, 2.628], "least_and_most_Bader_charge": [1.65, 1.66]}, "Se": {"least_and_most_Bader_charge": [-1.66, -1.65]}}}, "step": {"wall's_area_in_the_cell_Å2": 75.6, "images'_energies_meV": [0, 133, 298, 230, 134, 229, 298, 133, 0], "share_of_the_step's_dipole_by_formal_charges": [0.0, 0.11, 0.28, 0.39, 0.5, 0.61, 0.72, 0.89, 1.0], "furthest_move": "Mg, by 1.15 Å", "order": "The cell's 2 moving rows go one after another.", "field_that_would_tilt_every_image_below_the_start_to_first_order_MV_per_cm": 19.0}}, "in_r²SCAN": {"lattice_Å": {"a": 4.222, "c": 6.814}, "change_of_polarisation_as_the_wall_passes_by_Berry_phases_µC_per_cm2": 100.4}, "in_PBEsol": {"lattice_Å": {"a": 4.221, "c": 6.78}, "change_of_polarisation_as_the_wall_passes_by_Berry_phases_µC_per_cm2": 99.9}, "band_edges": {"about": "On the k-mesh, with the potentials lined up in the middles of the domains.", "r²SCAN+rVV10": {"gap_of_a_single_domain_eV": 3.334, "gap_of_the_cell_with_walls_eV": 3.279, "shifts_of_its_valence_and_conduction_edges_eV": [0.07, 0.02]}, "HSE06": {"gap_of_a_single_domain_eV": 3.616, "gap_of_the_cell_with_walls_eV": 3.565, "shifts_of_its_valence_and_conduction_edges_eV": [0.07, 0.02]}}, "structure_in_r²SCAN+rVV10": {"about": "The atoms within 5.5 Å of the plane where the domains were joined, in Å.", "cell": [[6.791, 0.0, 0.0], [0.0, 11.135, 0.0], [0.0, 3.966, 37.371]], "atoms": ["Mg -0.499 7.170 -5.094", "Se 3.720 7.154 -5.096", "Mg 2.894 9.539 -4.638", "Se 0.322 9.553 -4.619", "Mg -0.495 3.200 -3.711", "Se 3.728 3.182 -3.731", "Mg 2.899 5.558 -3.259", "Se 0.331 5.581 -3.258", "Mg -0.496 10.355 -2.314", "Se 3.727 10.328 -2.343", "Mg 2.888 1.570 -1.937", "Se 0.295 1.604 -1.882", "Mg -0.502 6.409 -0.985", "Se 3.696 6.357 -0.968", "Mg 2.890 8.729 -0.530", "Se 0.298 8.769 -0.480", "Mg 0.647 2.405 0.535", "Se 3.239 2.365 0.485", "Mg 4.039 4.726 0.988", "Se -0.159 4.777 0.970", "Mg 0.649 9.564 1.942", "Se 3.242 9.530 1.887", "Mg 4.032 0.779 2.319", "Se -0.191 0.806 2.348", "Mg 0.637 5.576 3.261", "Se 3.206 5.554 3.260", "Mg 4.031 7.934 3.716", "Se -0.191 7.952 3.736", "Mg 0.643 1.595 4.642", "Se 3.215 1.581 4.623", "Mg 4.036 3.965 5.096", "Se -0.183 3.980 5.097"]}, "run_times": ["r²SCAN+rVV10 relaxation of the unit cell in our DFT code, with starts or steps proposed by the learned potential PET-MAD, and its Berry phases (4 atoms): 45 s on 8 vCPUs (AMD EPYC).", "r²SCAN+rVV10 relaxations and elastic bands of a clean wall in our DFT code, with starts or steps proposed by the learned potential PET-MAD (108 atoms): 812 s on 16 vCPUs (AMD EPYC).", "r²SCAN+rVV10 single points in our DFT code, with a search for lower electronic states (108 atoms): 116 s on 16 vCPUs (AMD EPYC).", "LDA relaxation of the unit cell in our DFT code, with starts or steps proposed by the learned potential PET-MAD, and its Berry phases (4 atoms): 45 s on 8 vCPUs (Intel Xeon).", "LDA single points in our DFT code, with a search for lower electronic states (108 atoms): 775 s on 16 vCPUs (Intel Xeon).", "HSE06 relaxation of the unit cell in our DFT code, with starts or steps proposed by the learned potential PET-MAD (4 atoms): 87 s on 8 vCPUs (Intel Xeon).", "HSE06 single points in our DFT code, with a search for lower electronic states (108 atoms): 4,270 s on 16 vCPUs (Intel Xeon).", "r²SCAN relaxation of the unit cell in our DFT code, with starts or steps proposed by the learned potential PET-MAD, and its Berry phases (4 atoms): 87 s on 8 vCPUs (Intel Xeon).", "r²SCAN relaxations and elastic bands of a clean wall in our DFT code, with starts or steps proposed by the learned potential PET-MAD (108 atoms): 1,243 s on 16 vCPUs (AMD EPYC).", "r²SCAN single points in our DFT code, with a search for lower electronic states (108 atoms): 138 s on 16 vCPUs (AMD EPYC).", "PBEsol relaxation of the unit cell in our DFT code, with starts or steps proposed by the learned potential PET-MAD, and its Berry phases (4 atoms): 66 s on 8 vCPUs (Intel Xeon).", "PBEsol relaxations and elastic bands of a clean wall in our DFT code, with starts or steps proposed by the learned potential PET-MAD (108 atoms): 751 s on 16 vCPUs (AMD EPYC).", "PBEsol single points in our DFT code, with a search for lower electronic states (108 atoms): 77 s on 16 vCPUs (AMD EPYC)."]}